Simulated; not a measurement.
{"formula": "TiZn7", "space_group": "R-3m", "property": "orbital make-up of the electronic states", "method": {"name": "r²SCAN, with Löwdin's projections of the states", "program": "our DFT code", "known_error": "In our tests on 61 crystals, our DFT code and VASP agreed within 0.05 eV on a centre and 1 point on a share nine times in ten, but another choice of orbitals often changes a share by 10 to 60% of itself, and typically moves a centre by 0.1 eV, or by 0.3 for an early metal's d and 0.7 for a metal's p."}, "notes": ["Our DFT code projects the states on free atoms' orbitals, made orthogonal by Löwdin's method, and our own script averages over energy, so counts and shares are approximate.", "A shell's centre is the mean energy of the middle 80% of its filled states, over all its element's atoms, and its marks are the means around their 10% and 90% points. Its count includes its share of the bonds, so a formally empty shell has one too.", "In our tests against measurement (in arXiv:1505.05245 and arXiv:2007.11150), r²SCAN put the d states of Zn and Cd 1.6 to 3.2 eV too high.", "Energies are from the Fermi level, and states are counted down to −17 eV. A shell may have gaps between its marks, so its centre is a mean and needn't be a level. Weight in a distant band can pull a mark far out, and the centre too.", "Densities of states are of both spins, and are converged to about 5%, except beside narrow peaks and in dips. Those at the Fermi level are averaged over about 0.1 eV, so beside a steep edge they take in its tail."], "caution": "Some of these results are doubtful; see the notes after them.", "structure": {"cell": {"a": 4.218, "c": 22.605}, "sites": [["Ti", "3a", 0, 0, 0], ["Zn", "3b", 0, 0, 0.5], ["Zn", "6c", 0, 0, 0.1241], ["Zn", "6c", 0, 0, 0.26], ["Zn", "6c", 0, 0, 0.384]], "relaxed_in": "r²SCAN", "starting_structure": "a calculated one from the Alexandria database"}, "values": {"filled_shells": {"Ti 3d": {"electrons_per_atom": 3.6, "centre_eV": -1.76, "lower_mark_eV": -5.4, "upper_mark_eV": -0.3}, "Zn 3d": {"electrons_per_atom": 10.0, "centre_eV": -8.05, "lower_mark_eV": -8.7, "upper_mark_eV": -7.5}}, "states_at_the_fermi_level_per_eV_per_atom": 0.39, "mean_states_per_eV_per_atom_in_ranges_from_the_fermi_level": {"−1.5 to 0 eV": 0.33, "−0.3 to 0 eV": 0.27, "0 to 0.3 eV": 0.35, "0 to 1.5 eV": 0.53}, "shares_at_the_fermi_level_percent": {"Ti 3d": 56, "Zn 3d": 2, "the rest": 42}, "states_at_the_fermi_level_per_eV_per_atom_of_its_element": {"Ti 3d": 1.74, "Zn 3d": 0.009}}, "ground_state": {"method": "r²SCAN", "program": "our DFT code", "energy_above_hull_meV_per_atom": 71, "magnetic_order": "none"}, "notes_on_the_results": {"notes": ["Within 1.5 eV of the Fermi level the density of states, per eV and atom and averaged over about 0.1 eV, is highest (0.89) at +1.00 eV. Within 1.5 eV of the Fermi level it is lowest (0.21) at −0.25 eV.", "The rest of the states lies in shells that aren't named, such as most elements' outer s, or in no orbital, as between the atoms. At the Fermi level it is so large that the named shells are a poor description. Most metals' empty p shells aren't projected on, so their neighbours' counts and shares take in part of that weight."]}, "run_times": {"this_property": ["Our DFT code, r²SCAN single point with density of states (8 atoms, 10×10×10 k-mesh, 18×18×18 k-mesh for the density of states): 40 s on 16 vCPUs (Intel Xeon)."]}}